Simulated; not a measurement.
{"formula": "CsNaTiO3", "space_group": "Cmcm", "property": "point defect", "of": {"defect": "N on O's site", "site": ["O", "8e", 0.2885, 0, 0]}, "method": {"name": "r²SCAN supercell at one k-point, searched from several starting structures in PBEsol, relaxed in VASP, given its energies by single points in our DFT code, corrected for its size, and set against HSE06's band edges", "program": "VASP 6.6.1 for the supercells' structures, with our DFT code for their energies, our DFT code for the band edges and the permittivity, our DFT code for the search for higher spins, and pydefect 0.10.1 for the correction", "known_error": "Twenty-four acceptors' levels were 0.26 eV from measured ones on average, and mostly too deep; formation energies were 0.5 eV off for Schottky and Frenkel pairs, nearly all in halides, and a like calculation of neutral oxygen vacancies was 0.8 eV off. All those tests but the oxygen vacancies' had VASP's energies for the supercells, and not our DFT code's. For those energies the cells weren't relaxed again in our DFT code, which would usually change the energies only slightly. A capture's relaxation and emission peak are more sensitive to that."}, "notes": ["Only the nearest neighbours are listed, so longer bonds may be left out. In such a compound of Ti, HSE06's gap may be too wide as well as too narrow, and the levels' depths err with it. The edges' error also passes into the formation energies of charged states, and of those with a shallow or localised carrier.", "The remaining notes are on the crystal's structure and ground state.", "In a wide-gap oxide of Ti, V, Nb, Ta, Mo or W, the gap in r²SCAN is typically 0 to 15% below the measured edge of absorption, by our tests."], "values": {"host_band_gap_eV": 5.16, "stable_charges": null, "transition_levels": [{"charges": "+2/+1", "above_valence_band_eV": 1.29, "below_conduction_band_eV": 3.87}, {"charges": "+1/0", "above_valence_band_eV": 1.86, "below_conduction_band_eV": 3.3}, {"charges": "0/-1", "above_valence_band_eV": 2.23, "below_conduction_band_eV": 2.94}], "formation_energy_with_fermi_level_at_valence_band_top_eV": {"+2": null, "+1": null, "0": 2.24, "-1": 4.46}, "formation_energy_with_fermi_level_in_mid_gap_eV": 1.88, "growth_for_these_energies": {"favours_the_defect": "most", "chemical_potentials_from_elements_at_0_K_eV": {"N": -1.03, "O": -4.18}, "in_equilibrium_with": ["N₂ gas at 1000 K and 1 bar", "solid TiN from the Materials Project", "solid Cs₆Ti₂O₇ from the Materials Project", "solid Na₄TiO₄ from the Materials Project"]}, "unpaired_electrons": {"+2": null, "+1": null, "0": 1, "-1": 0}, "capture_of_a_carrier": {"charge_before": 0, "captures": "electron", "zero_phonon_line_eV": 2.94, "relaxation_energy_eV": 1.02, "mean_phonon_energy_meV": 63, "huang_rhys_factor": null, "classical_barrier_to_nonradiative_capture_eV": null, "emission_peak_if_radiative_eV": 1.91, "emission_width_at_300_K_eV": 0.65}}, "structure": {"cell": {"a": 6.007, "b": 11.207, "c": 5.627}, "sites": [["Cs", "4c", 0, 0.2317, 0.25], ["Na", "4c", 0, 0.9265, 0.25], ["Ti", "4c", 0, 0.5484, 0.25], ["O", "4c", 0, 0.7045, 0.25], ["O", "8e", 0.2885, 0, 0]], "relaxed_in": "r²SCAN", "starting_structure": "a calculated one from the Materials Project"}, "ground_state": {"method": "r²SCAN", "program": "our DFT code", "energy_above_hull_meV_per_atom": 0, "magnetic_order": "none"}, "notes_on_the_results": {"notes": ["Charges from +3 to −1 were calculated, in a supercell of 72 atoms whose images lie 11.2 Å apart. There, at one mean-value k-point, away from Γ, VASP relaxed 15 defect structures with PBEsol, and then, with r²SCAN, the best at each charge that the defect held. A relaxation stops, often at its first step in the second functional, once it is predicted to gain under 4 meV more in the first or 8 meV in the second, and that gain is counted. One that runs out of steps may have up to 50 meV left. The size correction (after Kumagai and Oba) uses a static permittivity of 7.4 to 16.1 by axis. Of two sites it is on the one that is lowest at a charge of −1, by 0.46 eV in PBEsol. Its other charges were started only there, and on another site its levels may differ.", "Aligned by the mean electrostatic potential, HSE06's valence-band top lies 0.71 eV below r²SCAN's, and its conduction-band bottom 0.53 eV above r²SCAN's, whose gap is 3.92 eV with the supercell's settings. Unless it is said below, a deep level stays put while those edges move, so its depth changes by that edge's shift.", "The formation energies and levels are from single points in our DFT code with r²SCAN, at the same k-point, on the structures that VASP relaxed: the perfect cell's and the defect's at charges of +3, +2, +1, 0 and −1. The elements' energies are our DFT code's too, as the chemical potentials are. The structures, the spins, the orbitals that decide which states count and the relaxation that follows a capture are VASP's. So are r²SCAN's own gap and band edges above, and the energy by which the perfect crystal traps a carrier, which therefore compares only roughly with the energies here.", "At a charge of −1, it has 2 Ti at 1.91 Å and 2 Na at 2.38 Å, where O had 2 Ti at 1.97 Å and 2 Na at 2.38 Å. At a charge of 0, with one unpaired electron and 68% of the atoms' spin on one N, it has 2 Ti at 2.04 Å and 2 Na at 2.41 Å, where O had 2 Ti at 1.97 Å and 2 Na at 2.38 Å. At a charge of +1, it has 1 O at 1.57 Å and 2 Ti at 1.97 Å, where O had 2 Ti at 1.97 Å and 2 Na at 2.38 Å (of which 2 Na are now 2.90 Å away), and lies 0.6 Å off the site. At a charge of +2, with one unpaired electron and 86% of the atoms' spin on one N and one O, it has 1 O at 1.40 Å and 2 Ti at 2.04 Å, where O had 2 Ti at 1.97 Å and 2 Na at 2.38 Å (of which 2 Na are now 3.03 Å away), and lies 0.6 Å off the site.", "Where a closed shell's last filled and first empty orbitals lay close in energy and were at least partly localised, our DFT code relaxed it in r²SCAN both without spin and as a triplet. For the charge of +3, where they lay 0.02 eV apart, the triplet puts a hole into the valence band, and so isn't counted as a state of the defect; its total energy is 0.57 eV lower than the closed shell's. With the true, wider gap the defect might hold such a triplet, so the spin at +3 is unsure in r²SCAN. No state with opposed spins and no net moment was sought.", "For the charge of +3 the higher spin is passed over only for how its spread carriers are counted. With the true, wider gap the defect might hold them otherwise than in r²SCAN, and that spin might then be the lower. So the energy at a charge of +3 turns on that, and isn't settled. That leaves the list of stable charges unsettled.", "At a charge of 0 the defect can capture an electron from the conduction-band bottom, which frees 2.94 eV. The atoms then move, by 2.2 amu^½ Å in mass-weighted distance, and give 1.02 eV to phonons, so the emission peaks at 1.91 eV. Of that relaxation, 0.36 eV is the correction for the cell's size, mostly for the ions' polarisation beyond it. The motion and its forces are only those within the cell. By the forces that set off that motion, the phonons' mean energy is 63 meV. That makes the band 0.60 eV wide at half its height in the cold, and 0.65 eV at 300 K. The classical barrier to capture and the Huang–Rhys factor are too sensitive to the small forces that were left on the initial structure to be given. Any error in HSE06's gap passes into these energies. Stiff modes rule the phonons' mean energy, so a Huang–Rhys factor made from it would be a lower bound. The electron is taken from its band's edge, though by this method it first traps itself in this crystal, by 0.57 eV, which would lower the zero-phonon line by as much. In our tests in GaN, this method's emission peaks were 0.15 to 0.9 eV too low.", "This method gives each carrier all of its band edge's move from r²SCAN to HSE06, or none of it, though a carrier may really take a part. Carriers that several atoms near the defect share are given none, which may leave the calculated state too low at a charge of +3. So the energy at a charge of +3 turns on that, and isn't settled.", "N₂ and O₂ are taken as no richer than at 1000 K and 1 bar, and all else is at 0 K. With the Fermi level near enough to the valence-band top, or less than 0.70 eV below the conduction-band bottom, its energy is below zero, so it would form until it had pushed the Fermi level back.", "With two or more holes, this defect may have a lower structure than the search found, since the atoms around it can then bond or move in more ways than were tried. So the values that this is likeliest to change aren't given, and the others are for the structures that were found."]}, "run_times": {"this_property": ["Our DFT code, r²SCAN single point (12 atoms, 48 k-points): 11 s on 4 vCPUs (Intel Xeon).", "Our DFT code, HSE06 single point with band energies, 2 runs (12 atoms, 36 k-points, bands at 1 k-point): 20 s each on 16 vCPUs (AMD EPYC).", "Our DFT code, r²SCAN single point with band energies (12 atoms, 90 k-points, bands at 4 k-points): 15 s on 4 vCPUs (Intel Xeon).", "Our DFT code, r²SCAN DFPT Γ-point phonons, permittivity and Born charges with their ground state (12 atoms, 48 k-points, further k-points of its own for the field's response): 19 s on 16 vCPUs (AMD EPYC).", "pydefect, finite-size charge corrections, 19 runs: 1 to 3 s each on 4 vCPUs, summing to 41 s.", "Our DFT code, r²SCAN relaxation of a supercell's atoms, to compare its spins, 2 runs (72 atoms, 1 k-point, 3 steps): 3.1 min and 6.0 min (spin-polarised) on 4 vCPUs (Intel Xeon).", "Our DFT code, r²SCAN single point, 6 runs (72 atoms, 1 k-point): from 38 s to 1.7 min (spin-polarised, charged cell) on 4 vCPUs (Intel Xeon), summing to 7.1 min.", "Its runs, timed or not, include those on the perfect crystal, and any on an element, but not those behind its hull of competing phases."]}}